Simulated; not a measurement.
{"formula": "MgPt5Au2", "space_group": "I4/mmm", "property": "plasma frequency and Fermi velocity", "method": {"name": "r²SCAN", "program": "The DFT code and BoltzTraP2 26.3.1", "known_error": "In our tests on 28 metals, its plasma frequencies missed the measured ones by 13% in the median and were mostly too high, most of all in the magnets Fe and FeSn, at 1.7 and 2.6 times the measured."}, "notes": ["BoltzTraP2 interpolated the bands from 7560 irreducible k-points. The sums over the Fermi surface are at 300 K, without spin–orbit coupling. The plasma frequency is Drude's, unscreened. All electrons are taken to have one mean free path λ, which isn't calculated. Correlations that make electrons heavier are left out."], "values": {"plasma_frequency_eV": 4.06, "rms_fermi_velocity_1e5_m_per_s": 3.41, "resistivity_times_mean_free_path_1e-16_ohm_m2": 12.9, "lowest_plasma_frequency_eV": 2.91, "highest_plasma_frequency_eV": 4.53, "resistivity_times_mean_free_path_along_best_axis_1e-16_ohm_m2": 10.1, "resistivity_times_mean_free_path_along_worst_axis_1e-16_ohm_m2": 29.6}, "structure": {"cell": {"a": 3.977, "c": 15.951}, "sites": [["Mg", "2a", 0, 0, 0], ["Pt", "2b", 0, 0, 0.5], ["Pt", "8g", 0, 0.5, 0.1189], ["Au", "4e", 0, 0, 0.2528]], "relaxed_in": "r²SCAN", "starting_structure": "a calculated one from the Alexandria database"}, "ground_state": {"method": "r²SCAN", "program": "dft", "energy_above_hull_meV_per_atom": 43, "magnetic_order": "none"}, "notes_on_the_results": {"notes": ["The plasma frequency is 4.53 eV in the ab plane and 2.91 along c, with a root mean square of 4.06. On their own k-mesh, these sums have 0.86 states per eV and atom at the Fermi level.", "The resistivity times λ is 10.1 × 10⁻¹⁶ Ω m² in the ab plane and 29.6 along c, with a harmonic mean of 12.9."]}, "run_times": {"this_property": ["r²SCAN single point with band energies, 2 runs (8 atoms, 400 k-points): 19 s (bands at 65 k-points) and 29 s (bands at 161 k-points) on 4 vCPUs (AMD EPYC).", "r²SCAN single point with band energies, 17 runs (8 atoms, 400 k-points): from 13 s (bands at 320 k-points) to 24 s (bands at 1,080 k-points) on 16 vCPUs (AMD EPYC), summing to 4.7 min.", "BoltzTraP2, band interpolation and Boltzmann transport, 5 runs (8 atoms, 7 bands): from 7 s (65 irreducible k-points) to 93 s (2,669 irreducible k-points) on 4 vCPUs (AMD EPYC), summing to 2.3 min.", "BoltzTraP2, band interpolation and Boltzmann transport (8 atoms, 7 bands, 7,560 irreducible k-points): 5.0 min on 32 vCPUs (AMD EPYC).", "Together these used 4.1 vCPU-hours."]}}